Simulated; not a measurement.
{"material": "monolayer Bi₂Se₃ on RuO₂(110)", "family": "contacts to monolayer semiconductors", "design": {"channel": "Bi2Se3", "contact": "RuO2", "face": null}, "system": "monolayer Bi₂Se₃ on RuO₂(110)", "channel": "Bi₂Se₃", "contact": "RuO₂", "contact_structure": "rutile", "contact_face": "(110)", "method": "One unstrained sheet on a slab of the contact, relaxed in r²SCAN+rVV10 by our DFT code, with 0.1 eV of Gaussian smearing, from a structure that the learned potential PET-MAD had chosen and relaxed. The Fermi level and the electrostatic potential are from r²SCAN+rVV10 single points in our DFT code. The work of separation is from r²SCAN+rVV10 single points on the whole and its two parts, in our DFT code. The free sheet's HSE06 band edges, from our DFT code, with spin–orbit shifts from HSE06 runs with and without the coupling in our DFT code, are placed by the electrostatic potential at the sheet's innermost atoms. The values are the cells' weighted mean. The check against measurements used spin–orbit shifts from r²SCAN+rVV10 in VASP, and wasn't repeated with the shifts that are used here.", "check_against_measurements": {"summary": "Against published spectra of 18 monolayers on clean conductors (such as those of Bruix et al.), hole barriers were 0.20 eV off (root mean square, and 0.64 at worst), and the change from one channel to another 0.13 eV off, while three monolayer transistors' electron barriers (Xing et al. and Liu et al.) were 0.16 to 0.63 eV under the calculated ones. The change from one contact to another is much less sure: in those spectra it was 0.23 eV off, no better than predicting no change (0.20), and in devices, mostly of thicker flakes that were calculated as one sheet, it was 0.34 eV off against 0.42, a gain that rests on one laboratory's series, with only 5 of 14 large calculated changes measured at half their size or more. One more measured contact gave no result, as its relaxation didn't settle. A later comparison, with one spectrum each of MoSSe, WSSe, PtTe₂, phosphorene, arsenene and PbI₂ (such as that of Sakano et al.), was worse: their hole barriers were 0.38 eV off (0.73 for phosphorene), and a change of channel 0.41 eV, against 0.73 for predicting none. Beyond those, only the dichalcogenides of Mo and W, PtSe₂, InSe and GaSe were compared. The other properties, the metallic compounds and most of the other contacts weren't.", "properties": {"electron barrier": {"bar": "missed, with an error of 0.23 eV in a change of contact in spectra, against 0.20 for predicting no change, though it met the bar in devices and, over all the spectra, for a change of channel", "least_change_taken_as_resolved": "0.45 eV"}, "hole barrier": {"bar": "missed, with an error of 0.23 eV in a change of contact in spectra, against 0.20 for predicting no change, though it met the bar in devices and, over all the spectra, for a change of channel", "least_change_taken_as_resolved": "0.45 eV"}}, "failed": {"a barrier's change between two contacts, against spectra": "an error in a change of 0.23 eV, against a bar of 0.40 and 0.20 for predicting no change, though it beat that against devices"}}, "limits": "This is an ideal, clean and static contact to an undoped sheet, unlike a metal that is evaporated straight onto one. The free sheet's edges are moved rigidly, which leaves out the contact's screening of the gap and the mixing of their states. Barriers read from transistors can be far lower. Only pure Fe, Co and Ni have spin, and no charge density wave is looked for, though a contact's free top layer can relax into one. The sheet can shift one thin slab's work function by up to about 0.3 eV.", "caution": "Some of these results are doubtful; see the notes after them.", "definitions": "The electron barrier is the sheet's conduction edge less the Fermi level, and the hole barrier the Fermi level less its valence edge. The spacing is between the two facing planes of atoms. The work of separation parts the two without letting either relax.", "free_sheet": {"structure": "quintuple layer", "lattice_A": [4.129, 4.129], "ionisation_energy_eV": 6.283, "electron_affinity_eV": 5.511}, "values": {"electron_barrier_eV": -0.166, "hole_barrier_eV": 0.938, "work_function_of_slab_underside_eV": 5.472, "vacuum_level_change_on_adding_sheet_eV": -0.11, "rigid_work_of_separation_J_per_m2": 0.393, "spacing_between_outer_planes_A": 2.192}, "cells": [{"contact_thickness": "9 planes", "contact_strains": [0.0415, -0.0358], "area_A2": 118.14, "weight": 0.5, "values": {"electron_barrier_eV": -0.166, "hole_barrier_eV": 0.938, "work_function_of_slab_underside_eV": 5.458, "vacuum_level_change_on_adding_sheet_eV": -0.096, "rigid_work_of_separation_J_per_m2": 0.396, "spacing_between_outer_planes_A": 2.181}, "largest_force_eV_per_A": 0.022, "structure_from_learned_potential": {"cell_A": [[0.0, 7.152, 0.0], [-16.518, 0.0, 0.0], [0.0, 0.0, 32.066]], "symbols": ["Bi", "Bi", "Se", "Se", "Se", "Bi", "Bi", "Se", "Se", "Se", "Bi", "Bi", "Se", "Se", "Se", "Bi", "Bi", "Se", "Se", "Se", "Bi", "Bi", "Se", "Se", "Se", "Bi", "Bi", "Se", "Se", "Se", "Bi", "Bi", "Se", "Se", "Se", "Bi", "Bi", "Se", "Se", "Se", "O", "O", "O", "O", "O", "O", "O", "O", "O", "O", "O", "O", "O", "O", "O", "O", "O", "O", "Ru", "Ru", "Ru", "Ru", "Ru", "Ru", "Ru", "Ru", "Ru", "Ru", "Ru", "Ru", "O", "O", "O", "O", "O", "O", "O", "O", "O", "O", "O", "O", "O", "O", "O", "O", "O", "O", "O", "O", "O", "O", "O", "O", "Ru", "Ru", "Ru", "Ru", "Ru", "Ru", "Ru", "Ru", "Ru", "Ru", "Ru", "Ru", "O", "O", "O", "O", "O", "O", "O", "O", "O", "O", "O", "O", "O", "O", "O", "O", "O", "O", "O", "O", "O", "O", "O", "O", "Ru", "Ru", "Ru", "Ru", "Ru", "Ru", "Ru", "Ru", "Ru", "Ru", "Ru", "Ru", "O", "O", "O", "O", "O", "O"], "positions_A": [[-26.705, 5.383, 23.512], [-24.674, 6.6, 19.68], [-26.754, 7.815, 21.563], [-26.715, 5.442, 18.016], [-24.637, 6.578, 25.054], [-28.79, 8.968, 23.503], [-26.704, 10.167, 19.593], [-28.743, 11.342, 21.565], [-28.788, 8.978, 18.167], [-26.702, 10.162, 25.054], [-22.596, 5.401, 23.468], [-20.517, 6.607, 19.558], [-22.568, 7.802, 21.507], [-22.662, 5.482, 18.102], [-20.523, 6.618, 25.03], [-24.645, 8.975, 23.495], [-22.576, 10.16, 19.512], [-24.607, 11.313, 21.557], [-24.646, 8.873, 18.047], [-22.567, 10.176, 25.031], [-18.474, 5.4, 23.472], [-16.362, 6.594, 19.583], [-18.436, 7.746, 21.525], [-18.4, 5.337, 18.104], [-16.401, 6.582, 25.044], [-20.52, 8.976, 23.485], [-18.448, 10.154, 19.619], [-20.54, 11.396, 21.489], [-20.507, 8.99, 17.873], [-18.473, 10.166, 25.042], [-14.329, 5.391, 23.52], [-12.255, 6.573, 19.616], [-14.329, 7.778, 21.567], [-14.296, 5.363, 18.004], [-12.26, 6.569, 25.056], [-16.401, 8.966, 23.504], [-14.332, 10.185, 19.661], [-16.426, 11.366, 21.539], [-16.368, 9.044, 18.077], [-14.349, 10.164, 25.066], [-2.784, 6.105, 15.678], [0.023, -0.06, 15.966], [-5.473, 4.629, 15.67], [-8.286, 3.64, 15.958], [-11.004, 2.46, 15.686], [-13.778, 1.113, 15.694], [-0.528, 4.82, 14.675], [-14.316, 5.862, 14.607], [-3.222, 3.551, 14.598], [-6.064, 2.276, 14.622], [-8.783, 1.239, 14.672], [-11.5, 7.116, 14.606], [-2.195, 1.306, 14.617], [-15.999, 2.336, 14.678], [-5.037, 0.033, 14.601], [-7.736, 5.918, 14.669], [-10.474, 4.864, 14.606], [-13.289, 3.611, 14.606], [-1.315, 6.648, 14.65], [-15.214, 0.511, 14.667], [-4.128, 5.368, 14.559], [-6.946, 4.087, 14.652], [-9.57, 3.061, 14.662], [-12.394, 1.788, 14.557], [-1.317, 3.04, 14.465], [-15.202, 4.126, 14.476], [-4.129, 1.792, 14.505], [-6.945, 0.545, 14.466], [-9.59, 6.601, 14.477], [-12.396, 5.364, 14.466], [-2.753, 5.96, 13.286], [0.0, 0.0, 13.286], [-5.506, 4.768, 13.286], [-8.259, 3.576, 13.286], [-11.012, 2.384, 13.286], [-13.765, 1.192, 13.286], [-4.13, 1.788, 12.605], [-1.376, 2.98, 12.605], [-6.882, 0.596, 12.605], [-9.635, 6.556, 12.605], [-12.388, 5.364, 12.605], [-15.141, 4.172, 12.605], [-1.912, 0.564, 11.34], [-15.677, 1.756, 11.34], [-4.665, 6.524, 11.34], [-7.418, 5.332, 11.34], [-10.171, 4.14, 11.34], [-12.924, 2.948, 11.34], [-3.594, 4.205, 11.34], [-0.841, 5.397, 11.34], [-6.347, 3.012, 11.34], [-9.1, 1.82, 11.34], [-11.853, 0.628, 11.34], [-14.606, 6.589, 11.34], [-2.753, 2.384, 11.339], [0.0, 3.576, 11.339], [-5.506, 1.192, 11.339], [-8.259, 0.0, 11.339], [-11.012, 5.96, 11.339], [-13.765, 4.768, 11.339], [-2.753, 5.96, 11.339], [0.0, 0.0, 11.339], [-5.506, 4.768, 11.339], [-8.259, 3.576, 11.339], [-11.012, 2.384, 11.339], [-13.765, 1.192, 11.339], [-4.13, 1.788, 10.042], [-1.376, 2.98, 10.042], [-6.882, 0.596, 10.042], [-9.635, 6.556, 10.042], [-12.388, 5.364, 10.042], [-15.141, 4.172, 10.042], [-5.506, 4.768, 9.42], [-2.753, 5.96, 9.42], [-8.259, 3.576, 9.42], [-11.012, 2.384, 9.42], [-13.765, 1.192, 9.42], [0.0, 0.0, 9.42], [-3.289, 3.544, 8.048], [-0.536, 4.736, 8.048], [-6.042, 2.352, 8.048], [-8.795, 1.16, 8.048], [-11.548, 7.12, 8.048], [-14.301, 5.928, 8.048], [-4.97, 0.032, 8.048], [-2.217, 1.224, 8.048], [-7.723, 5.993, 8.048], [-10.476, 4.801, 8.048], [-13.229, 3.608, 8.048], [-15.982, 2.416, 8.048], [-4.13, 5.364, 8.134], [-1.376, 6.556, 8.134], [-6.882, 4.172, 8.134], [-9.635, 2.98, 8.134], [-12.388, 1.788, 8.134], [-15.141, 0.596, 8.134], [-4.13, 1.788, 8.134], [-1.376, 2.98, 8.134], [-6.882, 0.596, 8.134], [-9.635, 6.556, 8.134], [-12.388, 5.364, 8.134], [-15.141, 4.172, 8.134], [-5.506, 4.768, 7.0], [-2.753, 5.96, 7.0], [-8.259, 3.576, 7.0], [-11.012, 2.384, 7.0], [-13.765, 1.192, 7.0], [0.0, 0.0, 7.0]]}, "structure_after_dft": {"cell_A": [[0.0, 7.152, 0.0], [-16.518, 0.0, 0.0], [0.0, 0.0, 32.066]], "symbols": ["Bi", "Bi", "Se", "Se", "Se", "Bi", "Bi", "Se", "Se", "Se", "Bi", "Bi", "Se", "Se", "Se", "Bi", "Bi", "Se", "Se", "Se", "Bi", "Bi", "Se", "Se", "Se", "Bi", "Bi", "Se", "Se", "Se", "Bi", "Bi", "Se", "Se", "Se", "Bi", "Bi", "Se", "Se", "Se", "O", "O", "O", "O", "O", "O", "O", "O", "O", "O", "O", "O", "O", "O", "O", "O", "O", "O", "Ru", "Ru", "Ru", "Ru", "Ru", "Ru", "Ru", "Ru", "Ru", "Ru", "Ru", "Ru", "O", "O", "O", "O", "O", "O", "O", "O", "O", "O", "O", "O", "O", "O", "O", "O", "O", "O", "O", "O", "O", "O", "O", "O", "Ru", "Ru", "Ru", "Ru", "Ru", "Ru", "Ru", "Ru", "Ru", "Ru", "Ru", "Ru", "O", "O", "O", "O", "O", "O", "O", "O", "O", "O", "O", "O", "O", "O", "O", "O", "O", "O", "O", "O", "O", "O", "O", "O", "Ru", "Ru", "Ru", "Ru", "Ru", "Ru", "Ru", "Ru", "Ru", "Ru", "Ru", "Ru", "O", "O", "O", "O", "O", "O"], "positions_A": [[-26.692, 5.431, 23.42], [-24.668, 6.654, 19.614], [-26.754, 7.872, 21.487], [-26.712, 5.511, 17.914], [-24.64, 6.625, 24.969], [-28.791, 9.016, 23.415], [-26.703, 10.226, 19.5], [-28.742, 11.388, 21.489], [-28.803, 9.028, 18.11], [-26.707, 10.21, 24.973], [-22.586, 5.449, 23.382], [-20.524, 6.659, 19.488], [-22.568, 7.86, 21.437], [-22.662, 5.54, 18.036], [-20.528, 6.669, 24.955], [-24.64, 9.03, 23.414], [-22.565, 10.195, 19.398], [-24.612, 11.355, 21.484], [-24.643, 8.911, 17.962], [-22.564, 10.226, 24.954], [-18.474, 5.455, 23.393], [-16.359, 6.646, 19.437], [-18.428, 7.785, 21.462], [-18.43, 5.356, 18.04], [-16.398, 6.632, 24.966], [-20.507, 9.029, 23.401], [-18.446, 10.203, 19.56], [-20.55, 11.451, 21.42], [-20.515, 9.026, 17.748], [-18.467, 10.21, 24.961], [-14.326, 5.443, 23.434], [-12.243, 6.624, 19.537], [-14.34, 7.811, 21.486], [-14.278, 5.39, 17.922], [-12.262, 6.613, 24.97], [-16.397, 9.012, 23.407], [-14.335, 10.241, 19.604], [-16.444, 11.428, 21.452], [-16.384, 9.132, 17.986], [-14.349, 10.209, 24.977], [-2.794, 6.145, 15.684], [0.011, -0.061, 16.015], [-5.47, 4.663, 15.665], [-8.285, 3.66, 15.968], [-10.995, 2.402, 15.665], [-13.765, 1.071, 15.704], [-0.564, 4.892, 14.667], [-14.353, 5.835, 14.583], [-3.193, 3.576, 14.595], [-6.035, 2.323, 14.613], [-8.763, 1.183, 14.63], [-11.55, 7.104, 14.578], [-2.156, 1.328, 14.611], [-15.963, 2.257, 14.665], [-4.981, 0.033, 14.586], [-7.748, 5.966, 14.619], [-10.501, 4.813, 14.58], [-13.312, 3.582, 14.602], [-1.312, 6.696, 14.661], [-15.215, 0.465, 14.671], [-4.111, 5.378, 14.577], [-6.947, 4.114, 14.649], [-9.556, 3.028, 14.654], [-12.404, 1.763, 14.579], [-1.238, 3.075, 14.494], [-15.278, 4.083, 14.503], [-4.088, 1.816, 14.526], [-6.878, 0.577, 14.46], [-9.644, 6.561, 14.482], [-12.433, 5.331, 14.47], [-2.753, 5.96, 13.298], [0.0, 0.0, 13.298], [-5.506, 4.768, 13.298], [-8.259, 3.576, 13.298], [-11.012, 2.384, 13.298], [-13.765, 1.192, 13.298], [-4.13, 1.788, 12.615], [-1.376, 2.98, 12.615], [-6.882, 0.596, 12.615], [-9.635, 6.556, 12.615], [-12.388, 5.364, 12.615], [-15.141, 4.172, 12.615], [-1.912, 0.564, 11.373], [-15.677, 1.756, 11.373], [-4.665, 6.524, 11.373], [-7.418, 5.332, 11.373], [-10.171, 4.14, 11.373], [-12.924, 2.948, 11.373], [-3.594, 4.205, 11.373], [-0.841, 5.397, 11.373], [-6.347, 3.012, 11.373], [-9.1, 1.82, 11.373], [-11.853, 0.628, 11.373], [-14.606, 6.589, 11.373], [-2.753, 2.384, 11.367], [0.0, 3.576, 11.367], [-5.506, 1.192, 11.367], [-8.259, 0.0, 11.367], [-11.012, 5.96, 11.367], [-13.765, 4.768, 11.367], [-2.753, 5.96, 11.367], [0.0, 0.0, 11.367], [-5.506, 4.768, 11.367], [-8.259, 3.576, 11.367], [-11.012, 2.384, 11.367], [-13.765, 1.192, 11.367], [-4.13, 1.788, 10.08], [-1.376, 2.98, 10.08], [-6.882, 0.596, 10.08], [-9.635, 6.556, 10.08], [-12.388, 5.364, 10.08], [-15.141, 4.172, 10.08], [-5.506, 4.768, 9.485], [-2.753, 5.96, 9.485], [-8.259, 3.576, 9.485], [-11.012, 2.384, 9.485], [-13.765, 1.192, 9.485], [0.0, 0.0, 9.485], [-3.289, 3.544, 8.105], [-0.536, 4.736, 8.105], [-6.042, 2.352, 8.105], [-8.795, 1.16, 8.105], [-11.548, 7.12, 8.105], [-14.301, 5.928, 8.105], [-4.97, 0.032, 8.105], [-2.217, 1.224, 8.105], [-7.723, 5.993, 8.105], [-10.476, 4.801, 8.105], [-13.229, 3.608, 8.105], [-15.982, 2.416, 8.105], [-4.13, 5.364, 8.182], [-1.376, 6.556, 8.182], [-6.882, 4.172, 8.182], [-9.635, 2.98, 8.182], [-12.388, 1.788, 8.182], [-15.141, 0.596, 8.182], [-4.13, 1.788, 8.182], [-1.376, 2.98, 8.182], [-6.882, 0.596, 8.182], [-9.635, 6.556, 8.182], [-12.388, 5.364, 8.182], [-15.141, 4.172, 8.182], [-5.506, 4.768, 7.057], [-2.753, 5.96, 7.057], [-8.259, 3.576, 7.057], [-11.012, 2.384, 7.057], [-13.765, 1.192, 7.057], [0.0, 0.0, 7.057]]}}, {"contact_thickness": "12 planes", "contact_strains": [0.0415, -0.0358], "area_A2": 118.14, "weight": 0.5, "values": {"electron_barrier_eV": -0.166, "hole_barrier_eV": 0.937, "work_function_of_slab_underside_eV": 5.485, "vacuum_level_change_on_adding_sheet_eV": -0.124, "rigid_work_of_separation_J_per_m2": 0.389, "spacing_between_outer_planes_A": 2.203}, "largest_force_eV_per_A": 0.023, "structure_from_learned_potential": {"cell_A": [[0.0, 7.152, 0.0], [-16.518, 0.0, 0.0], [0.0, 0.0, 35.269]], "symbols": ["Bi", "Bi", "Se", "Se", "Se", "Bi", "Bi", "Se", "Se", "Se", "Bi", "Bi", "Se", "Se", "Se", "Bi", "Bi", "Se", "Se", "Se", "Bi", "Bi", "Se", "Se", "Se", "Bi", "Bi", "Se", "Se", "Se", "Bi", "Bi", "Se", "Se", "Se", "Bi", "Bi", "Se", "Se", "Se", "O", "O", "O", "O", "O", "O", "O", "O", "O", "O", "O", "O", "O", "O", "O", "O", "O", "O", "Ru", "Ru", "Ru", "Ru", "Ru", "Ru", "Ru", "Ru", "Ru", "Ru", "Ru", "Ru", "O", "O", "O", "O", "O", "O", "O", "O", "O", "O", "O", "O", "O", "O", "O", "O", "O", "O", "O", "O", "O", "O", "O", "O", "Ru", "Ru", "Ru", "Ru", "Ru", "Ru", "Ru", "Ru", "Ru", "Ru", "Ru", "Ru", "O", "O", "O", "O", "O", "O", "O", "O", "O", "O", "O", "O", "O", "O", "O", "O", "O", "O", "O", "O", "O", "O", "O", "O", "Ru", "Ru", "Ru", "Ru", "Ru", "Ru", "Ru", "Ru", "Ru", "Ru", "Ru", "Ru", "O", "O", "O", "O", "O", "O", "O", "O", "O", "O", "O", "O", "O", "O", "O", "O", "O", "O", "O", "O", "O", "O", "O", "O", "Ru", "Ru", "Ru", "Ru", "Ru", "Ru", "Ru", "Ru", "Ru", "Ru", "Ru", "Ru", "O", "O", "O", "O", "O", "O"], "positions_A": [[-26.711, 5.365, 26.715], [-24.681, 6.582, 22.883], [-26.76, 7.796, 24.766], [-26.722, 5.425, 21.22], [-24.643, 6.56, 28.257], [-28.796, 8.95, 26.706], [-26.708, 10.15, 22.796], [-28.748, 11.324, 24.766], [-28.792, 8.96, 21.372], [-26.709, 10.143, 28.257], [-22.602, 5.382, 26.671], [-20.523, 6.591, 22.762], [-22.575, 7.785, 24.712], [-22.668, 5.464, 21.308], [-20.529, 6.6, 28.234], [-24.652, 8.957, 26.699], [-22.583, 10.142, 22.715], [-24.613, 11.295, 24.762], [-24.652, 8.854, 21.248], [-22.574, 10.157, 28.235], [-18.48, 5.383, 26.676], [-16.368, 6.577, 22.786], [-18.442, 7.728, 24.728], [-18.407, 5.32, 21.309], [-16.406, 6.565, 28.247], [-20.526, 8.958, 26.689], [-18.455, 10.137, 22.823], [-20.548, 11.378, 24.692], [-20.514, 8.974, 21.075], [-18.479, 10.149, 28.246], [-14.335, 5.374, 26.722], [-12.261, 6.555, 22.82], [-14.336, 7.761, 24.77], [-14.304, 5.346, 21.207], [-12.267, 6.551, 28.26], [-16.406, 8.949, 26.706], [-14.338, 10.168, 22.864], [-16.432, 11.349, 24.741], [-16.375, 9.029, 21.282], [-14.355, 10.147, 28.269], [-2.784, 6.104, 18.885], [0.025, -0.062, 19.17], [-5.472, 4.626, 18.876], [-8.283, 3.637, 19.165], [-11.005, 2.464, 18.894], [-13.778, 1.115, 18.901], [-0.528, 4.818, 17.881], [-14.314, 5.862, 17.815], [-3.222, 3.55, 17.807], [-6.064, 2.274, 17.829], [-8.784, 1.24, 17.879], [-11.499, 7.117, 17.816], [-2.195, 1.305, 17.826], [-15.999, 2.337, 17.886], [-5.038, 0.032, 17.811], [-7.735, 5.916, 17.88], [-10.472, 4.865, 17.815], [-13.288, 3.612, 17.814], [-1.315, 6.647, 17.856], [-15.213, 0.512, 17.873], [-4.129, 5.367, 17.766], [-6.946, 4.085, 17.858], [-9.57, 3.062, 17.87], [-12.393, 1.79, 17.765], [-1.318, 3.039, 17.673], [-15.2, 4.127, 17.684], [-4.129, 1.791, 17.714], [-6.946, 0.544, 17.675], [-9.588, 6.602, 17.685], [-12.394, 5.365, 17.674], [-2.753, 5.96, 16.492], [0.0, 0.0, 16.492], [-5.506, 4.768, 16.492], [-8.259, 3.576, 16.492], [-11.012, 2.384, 16.492], [-13.765, 1.192, 16.492], [-4.13, 1.788, 15.814], [-1.376, 2.98, 15.814], [-6.882, 0.596, 15.814], [-9.635, 6.556, 15.814], [-12.388, 5.364, 15.814], [-15.141, 4.172, 15.814], [-1.912, 0.564, 14.545], [-15.677, 1.756, 14.545], [-4.665, 6.524, 14.545], [-7.418, 5.332, 14.545], [-10.171, 4.14, 14.545], [-12.924, 2.948, 14.545], [-3.594, 4.205, 14.545], [-0.841, 5.397, 14.545], [-6.347, 3.012, 14.545], [-9.1, 1.82, 14.545], [-11.853, 0.628, 14.545], [-14.606, 6.589, 14.545], [-2.753, 2.384, 14.551], [0.0, 3.576, 14.551], [-5.506, 1.192, 14.551], [-8.259, 0.0, 14.551], [-11.012, 5.96, 14.551], [-13.765, 4.768, 14.551], [-2.753, 5.96, 14.551], [0.0, 0.0, 14.551], [-5.506, 4.768, 14.551], [-8.259, 3.576, 14.551], [-11.012, 2.384, 14.551], [-13.765, 1.192, 14.551], [-4.13, 1.788, 13.287], [-1.376, 2.98, 13.287], [-6.882, 0.596, 13.287], [-9.635, 6.556, 13.287], [-12.388, 5.364, 13.287], [-15.141, 4.172, 13.287], [-5.506, 4.768, 12.603], [-2.753, 5.96, 12.603], [-8.259, 3.576, 12.603], [-11.012, 2.384, 12.603], [-13.765, 1.192, 12.603], [0.0, 0.0, 12.603], [-3.289, 3.544, 11.344], [-0.536, 4.736, 11.344], [-6.042, 2.352, 11.344], [-8.795, 1.16, 11.344], [-11.548, 7.12, 11.344], [-14.301, 5.928, 11.344], [-4.97, 0.032, 11.344], [-2.217, 1.224, 11.344], [-7.723, 5.993, 11.344], [-10.476, 4.801, 11.344], [-13.229, 3.608, 11.344], [-15.982, 2.416, 11.344], [-4.13, 5.364, 11.336], [-1.376, 6.556, 11.336], [-6.882, 4.172, 11.336], [-9.635, 2.98, 11.336], [-12.388, 1.788, 11.336], [-15.141, 0.596, 11.336], [-4.13, 1.788, 11.336], [-1.376, 2.98, 11.336], [-6.882, 0.596, 11.336], [-9.635, 6.556, 11.336], [-12.388, 5.364, 11.336], [-15.141, 4.172, 11.336], [-5.506, 4.768, 10.044], [-2.753, 5.96, 10.044], [-8.259, 3.576, 10.044], [-11.012, 2.384, 10.044], [-13.765, 1.192, 10.044], [0.0, 0.0, 10.044], [-6.882, 0.596, 9.419], [-4.13, 1.788, 9.419], [-9.635, 6.556, 9.419], [-12.388, 5.364, 9.419], [-15.141, 4.172, 9.419], [-1.376, 2.98, 9.419], [-4.665, 6.524, 8.05], [-1.912, 0.564, 8.05], [-7.418, 5.332, 8.05], [-10.171, 4.14, 8.05], [-12.924, 2.948, 8.05], [-15.677, 1.756, 8.05], [-6.347, 3.012, 8.05], [-3.594, 4.205, 8.05], [-9.1, 1.82, 8.05], [-11.853, 0.628, 8.05], [-14.606, 6.589, 8.05], [-0.841, 5.397, 8.05], [-5.506, 1.192, 8.136], [-2.753, 2.384, 8.136], [-8.259, 0.0, 8.136], [-11.012, 5.96, 8.136], [-13.765, 4.768, 8.136], [0.0, 3.576, 8.136], [-5.506, 4.768, 8.136], [-2.753, 5.96, 8.136], [-8.259, 3.576, 8.136], [-11.012, 2.384, 8.136], [-13.765, 1.192, 8.136], [0.0, 0.0, 8.136], [-6.882, 0.596, 7.0], [-4.13, 1.788, 7.0], [-9.635, 6.556, 7.0], [-12.388, 5.364, 7.0], [-15.141, 4.172, 7.0], [-1.376, 2.98, 7.0]]}, "structure_after_dft": {"cell_A": [[0.0, 7.152, 0.0], [-16.518, 0.0, 0.0], [0.0, 0.0, 35.269]], "symbols": ["Bi", "Bi", "Se", "Se", "Se", "Bi", "Bi", "Se", "Se", "Se", "Bi", "Bi", "Se", "Se", "Se", "Bi", "Bi", "Se", "Se", "Se", "Bi", "Bi", "Se", "Se", "Se", "Bi", "Bi", "Se", "Se", "Se", "Bi", "Bi", "Se", "Se", "Se", "Bi", "Bi", "Se", "Se", "Se", "O", "O", "O", "O", "O", "O", "O", "O", "O", "O", "O", "O", "O", "O", "O", "O", "O", "O", "Ru", "Ru", "Ru", "Ru", "Ru", "Ru", "Ru", "Ru", "Ru", "Ru", "Ru", "Ru", "O", "O", "O", "O", "O", "O", "O", "O", "O", "O", "O", "O", "O", "O", "O", "O", "O", "O", "O", "O", "O", "O", "O", "O", "Ru", "Ru", "Ru", "Ru", "Ru", "Ru", "Ru", "Ru", "Ru", "Ru", "Ru", "Ru", "O", "O", "O", "O", "O", "O", "O", "O", "O", "O", "O", "O", "O", "O", "O", "O", "O", "O", "O", "O", "O", "O", "O", "O", "Ru", "Ru", "Ru", "Ru", "Ru", "Ru", "Ru", "Ru", "Ru", "Ru", "Ru", "Ru", "O", "O", "O", "O", "O", "O", "O", "O", "O", "O", "O", "O", "O", "O", "O", "O", "O", "O", "O", "O", "O", "O", "O", "O", "Ru", "Ru", "Ru", "Ru", "Ru", "Ru", "Ru", "Ru", "Ru", "Ru", "Ru", "Ru", "O", "O", "O", "O", "O", "O"], "positions_A": [[-26.707, 5.378, 26.638], [-24.68, 6.602, 22.829], [-26.771, 7.813, 24.703], [-26.729, 5.452, 21.141], [-24.654, 6.574, 28.186], [-28.803, 8.962, 26.634], [-26.717, 10.17, 22.717], [-28.758, 11.331, 24.706], [-28.81, 8.966, 21.32], [-26.718, 10.156, 28.192], [-22.6, 5.396, 26.601], [-20.535, 6.605, 22.712], [-22.582, 7.806, 24.656], [-22.671, 5.485, 21.258], [-20.54, 6.614, 28.174], [-24.654, 8.977, 26.634], [-22.579, 10.145, 22.625], [-24.627, 11.306, 24.702], [-24.654, 8.864, 21.176], [-22.58, 10.171, 28.172], [-18.483, 5.399, 26.614], [-16.373, 6.588, 22.666], [-18.44, 7.732, 24.685], [-18.441, 5.306, 21.257], [-16.409, 6.575, 28.187], [-20.518, 8.974, 26.622], [-18.457, 10.149, 22.781], [-20.562, 11.396, 24.641], [-20.529, 8.978, 20.98], [-18.48, 10.156, 28.182], [-14.337, 5.389, 26.654], [-12.257, 6.567, 22.757], [-14.352, 7.759, 24.708], [-14.301, 5.334, 21.132], [-12.275, 6.559, 28.19], [-16.407, 8.958, 26.628], [-14.347, 10.18, 22.813], [-16.451, 11.366, 24.675], [-16.401, 9.06, 21.21], [-14.359, 10.155, 28.199], [-2.777, 6.086, 18.875], [0.022, -0.081, 19.194], [-5.476, 4.646, 18.87], [-8.282, 3.656, 19.181], [-10.987, 2.419, 18.875], [-13.782, 1.137, 18.89], [-0.525, 4.802, 17.838], [-14.307, 5.889, 17.779], [-3.244, 3.557, 17.782], [-6.052, 2.313, 17.814], [-8.764, 1.193, 17.834], [-11.53, 7.124, 17.785], [-2.195, 1.278, 17.81], [-15.999, 2.352, 17.852], [-4.997, 0.016, 17.789], [-7.745, 5.954, 17.824], [-10.478, 4.821, 17.782], [-13.26, 3.602, 17.783], [-1.3, 6.637, 17.856], [-15.228, 0.526, 17.865], [-4.124, 5.364, 17.772], [-6.955, 4.103, 17.852], [-9.546, 3.035, 17.858], [-12.392, 1.784, 17.774], [-1.344, 3.024, 17.657], [-15.171, 4.14, 17.675], [-4.122, 1.791, 17.719], [-6.89, 0.566, 17.654], [-9.627, 6.571, 17.673], [-12.394, 5.36, 17.664], [-2.753, 5.96, 16.493], [0.0, 0.0, 16.493], [-5.506, 4.768, 16.493], [-8.259, 3.576, 16.493], [-11.012, 2.384, 16.493], [-13.765, 1.192, 16.493], [-4.13, 1.788, 15.815], [-1.376, 2.98, 15.815], [-6.882, 0.596, 15.815], [-9.635, 6.556, 15.815], [-12.388, 5.364, 15.815], [-15.141, 4.172, 15.815], [-1.912, 0.564, 14.561], [-15.677, 1.756, 14.561], [-4.665, 6.524, 14.561], [-7.418, 5.332, 14.561], [-10.171, 4.14, 14.561], [-12.924, 2.948, 14.561], [-3.594, 4.205, 14.561], [-0.841, 5.397, 14.561], [-6.347, 3.012, 14.561], [-9.1, 1.82, 14.561], [-11.853, 0.628, 14.561], [-14.606, 6.589, 14.561], [-2.753, 2.384, 14.562], [0.0, 3.576, 14.562], [-5.506, 1.192, 14.562], [-8.259, 0.0, 14.562], [-11.012, 5.96, 14.562], [-13.765, 4.768, 14.562], [-2.753, 5.96, 14.562], [0.0, 0.0, 14.562], [-5.506, 4.768, 14.562], [-8.259, 3.576, 14.562], [-11.012, 2.384, 14.562], [-13.765, 1.192, 14.562], [-4.13, 1.788, 13.301], [-1.376, 2.98, 13.301], [-6.882, 0.596, 13.301], [-9.635, 6.556, 13.301], [-12.388, 5.364, 13.301], [-15.141, 4.172, 13.301], [-5.506, 4.768, 12.627], [-2.753, 5.96, 12.627], [-8.259, 3.576, 12.627], [-11.012, 2.384, 12.627], [-13.765, 1.192, 12.627], [0.0, 0.0, 12.627], [-3.289, 3.544, 11.372], [-0.536, 4.736, 11.372], [-6.042, 2.352, 11.372], [-8.795, 1.16, 11.372], [-11.548, 7.12, 11.372], [-14.301, 5.928, 11.372], [-4.97, 0.032, 11.372], [-2.217, 1.224, 11.372], [-7.723, 5.993, 11.372], [-10.476, 4.801, 11.372], [-13.229, 3.608, 11.372], [-15.982, 2.416, 11.372], [-4.13, 5.364, 11.363], [-1.376, 6.556, 11.363], [-6.882, 4.172, 11.363], [-9.635, 2.98, 11.363], [-12.388, 1.788, 11.363], [-15.141, 0.596, 11.363], [-4.13, 1.788, 11.363], [-1.376, 2.98, 11.363], [-6.882, 0.596, 11.363], [-9.635, 6.556, 11.363], [-12.388, 5.364, 11.363], [-15.141, 4.172, 11.363], [-5.506, 4.768, 10.074], [-2.753, 5.96, 10.074], [-8.259, 3.576, 10.074], [-11.012, 2.384, 10.074], [-13.765, 1.192, 10.074], [0.0, 0.0, 10.074], [-6.882, 0.596, 9.476], [-4.13, 1.788, 9.476], [-9.635, 6.556, 9.476], [-12.388, 5.364, 9.476], [-15.141, 4.172, 9.476], [-1.376, 2.98, 9.476], [-4.665, 6.524, 8.099], [-1.912, 0.564, 8.099], [-7.418, 5.332, 8.099], [-10.171, 4.14, 8.099], [-12.924, 2.948, 8.099], [-15.677, 1.756, 8.099], [-6.347, 3.012, 8.099], [-3.594, 4.205, 8.099], [-9.1, 1.82, 8.099], [-11.853, 0.628, 8.099], [-14.606, 6.589, 8.099], [-0.841, 5.397, 8.099], [-5.506, 1.192, 8.181], [-2.753, 2.384, 8.181], [-8.259, 0.0, 8.181], [-11.012, 5.96, 8.181], [-13.765, 4.768, 8.181], [0.0, 3.576, 8.181], [-5.506, 4.768, 8.181], [-2.753, 5.96, 8.181], [-8.259, 3.576, 8.181], [-11.012, 2.384, 8.181], [-13.765, 1.192, 8.181], [0.0, 0.0, 8.181], [-6.882, 0.596, 7.052], [-4.13, 1.788, 7.052], [-9.635, 6.556, 7.052], [-12.388, 5.364, 7.052], [-15.141, 4.172, 7.052], [-1.376, 2.98, 7.052]]}}], "notes_on_the_results": {"notes": ["a negative electron barrier means that there is none, and its size is overstated, by up to 0.51 eV, since in the slab's own method, which has no spin–orbit coupling, that band begins to fill so much later"]}, "run_times": ["starting structure from the learned potential PET-MAD, 2 runs (148 to 184 atoms): 232 to 251 s each on 16 vCPUs (AMD EPYC).", "r²SCAN+rVV10 relaxation in our DFT code, 2 runs (148 to 184 atoms): 2,270 to 4,333 s each on 60 vCPUs (AMD EPYC, Intel Xeon).", "r²SCAN+rVV10 single point in our DFT code, 2 runs (148 to 184 atoms): 221 to 329 s each on 60 vCPUs (AMD EPYC).", "r²SCAN+rVV10 single points on the whole and its two parts in our DFT code, 2 runs (148 to 184 atoms): 341 to 507 s each on 60 vCPUs (AMD EPYC).", "HSE06 run on the free sheet of Bi₂Se₃ for its spin–orbit shifts, without the coupling, started from r²SCAN, in our DFT code (5 atoms): 58 s on 16 vCPUs (Intel Xeon).", "HSE06 run on the free sheet of Bi₂Se₃ for its spin–orbit shifts, with the coupling, started from r²SCAN, in our DFT code (5 atoms): 725 s on 16 vCPUs (Intel Xeon)."]}